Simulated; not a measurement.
{"material": "amorphous Ti₄₅Nb₄₀Sc₁₀Zr₅ oxide", "nominal_atomic_percent": {"Nb": 12.7, "O": 68.25, "Sc": 3.17, "Ti": 14.29, "Zr": 1.59}, "how_its_cells_were_made": "The learned potential PET-MAD-S 1.6 cooled 6 melts of about 100 atoms (starting temperature 3400 to 4000 K) at 74 to 89 K/ps, with its pressure corrected to DFT's, to 45% of their starting temperature, and then to 300 K in a few ps. VASP, in r²SCAN+rVV10 without spin, then relaxed each glass's atoms and volume at 0 K. Springs kept the hot anions from pairing. So fast a quench leaves more disorder than a real glass has, and the composition may really crystallise or unmix.", "cell": "Number 2 of 6. One cell's values scatter about the glass's.", "atoms_in_the_cell": {"Nb": 13, "O": 69, "Sc": 3, "Ti": 15, "Zr": 1}, "structure": {"method": "A learned potential's quench, last relaxed in r²SCAN+rVV10 by our DFT code.", "cubic_cell_side_angstrom": 10.747, "positions_angstrom": {"Nb": [[9.87, 0.65, 2.26], [7.99, 4.63, 9.24], [8.08, 0.14, 6.81], [2.36, 10.02, 8.38], [0.98, 8.4, 2.61], [3.27, 0.25, 3.14], [2.51, 3.45, 9.42], [9.61, 6.73, 0.9], [5.33, 4.27, 0.96], [3.69, 8.63, 5.65], [1.25, 5.08, 6.17], [9.31, 3.14, 6.46], [4.52, 9.64, 0.6]], "O": [[3.52, 1.94, 8.59], [6.84, 5.07, 10.64], [8.47, 8.13, 0.71], [4.53, 5.98, 8.28], [7.94, 0.3, 2.55], [9.33, 4.6, 7.59], [0.35, 3.35, 5.94], [2.04, 4.29, 2.83], [2.27, 5.44, 9.89], [7.72, 4.07, 5.27], [0.3, 1.52, 0.88], [9.42, 7.51, 6.42], [2.07, 9.69, 3.96], [9.31, 8.38, 9.01], [6.31, 8.09, 9.32], [5.03, 8.33, 6.86], [1.98, 9.05, 6.54], [2.8, 4.46, 5.14], [2.9, 6.54, 6.43], [6.46, 10.0, 0.37], [4.58, 3.13, 2.27], [0.12, 5.85, 4.98], [4.18, 7.38, 4.35], [8.75, 0.66, 0.17], [4.65, 3.65, 10.08], [1.61, 0.87, 6.83], [10.66, 8.72, 4.34], [6.02, 1.45, 4.28], [4.94, 0.34, 2.11], [4.03, 5.55, 1.23], [2.62, 4.4, 7.62], [2.49, 7.25, 2.54], [8.2, 1.75, 5.58], [5.16, 4.07, 4.66], [9.76, 2.74, 2.55], [7.87, 6.82, 4.32], [7.28, 9.83, 5.45], [7.67, 10.32, 8.54], [3.88, 10.6, 7.06], [10.33, 7.02, 2.78], [6.8, 3.64, 8.22], [10.74, 9.79, 1.76], [2.4, 8.18, 8.93], [0.9, 10.66, 9.21], [0.7, 7.4, 0.73], [9.77, 10.27, 6.63], [7.67, 6.3, 8.15], [6.27, 1.35, 7.13], [4.69, 3.12, 6.79], [8.99, 3.31, 10.26], [0.72, 6.22, 7.7], [2.81, 9.88, 1.63], [2.28, 1.81, 2.72], [4.47, 10.04, 4.53], [4.33, 7.87, 0.65], [9.51, 5.9, 9.91], [8.53, 5.42, 1.88], [6.19, 1.54, 10.01], [0.12, 4.62, 1.13], [3.4, 1.71, 4.79], [9.25, 1.85, 7.83], [0.87, 2.82, 9.05], [5.9, 5.74, 2.78], [2.29, 3.26, 0.52], [5.71, 8.61, 2.63], [7.1, 2.88, 1.45], [3.76, 10.24, 9.76], [10.56, 0.67, 3.93], [5.84, 5.97, 6.11]], "Sc": [[10.29, 1.44, 9.66], [1.96, 5.74, 1.17], [0.62, 10.31, 5.48]], "Ti": [[4.65, 7.12, 2.52], [5.51, 2.3, 8.56], [5.92, 7.01, 7.85], [7.69, 9.05, 9.88], [9.57, 6.92, 8.11], [4.25, 4.9, 6.33], [0.94, 3.11, 1.79], [6.68, 5.46, 4.52], [9.62, 7.22, 4.66], [3.4, 3.31, 3.65], [2.56, 6.48, 8.4], [7.12, 1.03, 0.76], [3.28, 1.48, 6.65], [6.31, 2.58, 5.53], [8.79, 3.75, 1.37]], "Zr": [[6.41, 10.23, 3.7]]}}, "density": {"method": "The volume that VASP's r²SCAN+rVV10 gave after the learned potential's quench.", "known_error": "It was 4% from the measured density (root mean square) in 45 oxide glasses and dense films.", "g_per_cm3": 4.36}, "thermal_conductivity": {"method": "Calculated by the harmonic theory of Allen and Feldman, in r²SCAN+rVV10 without spin, by our plane-wave PAW DFT code. That relaxed the cell's atoms again at its volume, to 0.003 eV/Å, and found its force constants by perturbation theory, at 500 eV and Γ. They were interpolated to 4×4×4 wavevectors, with the long-ranged forces of the Born charges. A mode's diffusivity sums its couplings to the others by the heat flux, and we gave that sum's delta function a Gaussian's standard deviation of 1.2 meV, which is four spacings of the lower half of the modes. The modes have Bose–Einstein statistics, and the structure is frozen at every temperature. Anharmonicity, the long free paths of sound waves, any electrons' heat and a film's interfaces are left out.", "known_error": "It usually reads low, and it failed its check on films. For about 55 bulk oxide glasses at room temperature, it gave a median 0.8 of the measured value, and 0.65 to 1.1 for eight in ten. About a quarter of those were measured as diffusivities, which we multiplied by our own heat capacities. For 19 oxide and nitride films the median was 0.8 too, but that range was 0.5 to 1.6, and it predicted the changes between one laboratory's films no better than assuming none. In–Zn and In–Ga–Zn oxides read 0.45 to 0.75, and no oxide of Hf or Zr could be checked. Other temperatures are nearly unchecked, and the cold values can be much lower still, as Si₃N₄'s was at 100 K.", "at_300_k_w_per_m_k": 0.983, "along_x_y_and_z_at_300_k_w_per_m_k": [0.995, 0.945, 1.01], "by_temperature_w_per_m_k": {"100 K": 0.466, "150 K": 0.662, "200 K": 0.804, "250 K": 0.908, "300 K": 0.983, "400 K": 1.08, "500 K": 1.14, "600 K": 1.17}}, "dielectric_response": {"method": "Perturbation theory in r²SCAN+rVV10 by our DFT code, on a shifted 2×2×2 mesh, with the ions' part from the harmonic modes at Γ. One soft mode can dominate that part in a cell.", "known_error": "These weren't themselves checked against measurements. In 356 oxide cells both constants were a median 2% above those of a method in VASP, whose static constant erred by about 25% against measured oxides. That one was 1.6 to 1.8 times too high for five of nine films with much La or Zr, and only 0.4 to 0.6 of the four highest measured constants, those of Nb₂O₅, SrTa₂O₆, LaLuO₃ and a bismuth borate.", "electronic_dielectric_constant": 5.1, "static_dielectric_constant": 25.6, "mean_born_charges_e": {"Nb": 6.11, "O": -2.55, "Sc": 4.48, "Ti": 5.13, "Zr": 5.97}}, "run_times": ["r²SCAN+rVV10 relaxation, perturbation theory with a field and Allen–Feldman sums in our DFT code (101 atoms): 590 s on 16 vCPUs (AMD EPYC)."]}